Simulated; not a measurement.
{"formula": "Ca4Ir8As7", "space_group": "P2_1/m", "property": "optical response and colour of a metal", "method": {"name": "r²SCAN", "program": "dft", "known_error": "In our tests on 21 metals, its reflectance near 633 nm missed the measured one by 4 percentage points in the median, but by 19 to 28 in copper, TiN and AuAl₂, and in an earlier test by 38 in VN."}, "notes": ["The spectrum is that of independent particles, without local fields or spin–orbit coupling. The free electrons' damping isn't calculated, but taken as 0.1 eV. The transitions between bands are smeared by 0.1 eV, and their lifetimes, which would smooth peaks and dips, are left out.", "A reflectance is a flat surface's at normal incidence, and the colour is that of its mirror reflection in daylight. They and ε are means over polarisations. The film is free-standing and has that mean ε, and the sunlight is AM1.5G. The sphere is far smaller than the wavelength, and a value for a range is a mean over photon energy.", "The lowest plasmon is taken as the first energy at which ε₁ rises through zero with an ε₂ under 2, or under 5 if that zero is sharp. The strongest peak of energy loss can lie far higher. Over 8 eV ε₁ often grazes zero, so the plasmon can be many eV wide, and another zero could have counted. Its energy hasn't been tested against measurement."], "values": {"unscreened_plasma_energy_of_free_electrons_eV": 2.12, "least_unscreened_plasma_energy_over_polarisations_eV": 1.29, "polarisation_of_plasmon_and_onset": "in the direction in which the crystal conducts best", "lowest_plasmon_eV": 19.11, "interband_onset_eV": null, "reflectance_percent": {"450 nm": 44, "550 nm": 46, "633 nm": 46, "650 nm": 46}, "permittivity_at_633_nm": {"ε1": 5.5, "ε2": 17}, "interband_ε2": {"0.5 eV": 47, "0.75 eV": 29, "1 eV": 22, "1.25 eV": 17, "1.5 eV": 17, "2 eV": 17, "3 eV": 11, "5 eV": 7.4}, "colour_CIELAB": {"L*": 74, "a*": -1, "b*": 3, "C*": 3}, "sunlight_absorbed_by_an_opaque_piece_percent": 51, "daylight_through_a_10_nm_film_percent": 28, "width_of_hyperbolic_range_eV": 0.0, "absorption_of_a_small_sphere_in_water_um2_per_um3": {"400 to 700 nm": 16, "700 to 1350 nm": 6.5}, "mean_interband_ε2_from_800_to_2500_nm": 24}, "structure": {"cell": {"a": 12.969, "b": 4.08, "c": 13.518, "beta": 98.28}, "sites": [["Ca", "2e", 0.0146, 0.25, 0.2094], ["Ca", "2e", 0.601, 0.25, 0.7029], ["Ca", "2e", 0.7139, 0.25, 0.0665], ["Ca", "2e", 0.7884, 0.25, 0.394], ["Ir", "2e", 0.0551, 0.25, 0.4521], ["Ir", "2e", 0.1646, 0.25, 0.7707], ["Ir", "2e", 0.2214, 0.25, 0.0997], ["Ir", "2e", 0.421, 0.25, 0.5019], ["Ir", "2e", 0.4854, 0.25, 0.9272], ["Ir", "2e", 0.5545, 0.25, 0.2198], ["Ir", "2e", 0.8417, 0.25, 0.639], ["Ir", "2e", 0.9246, 0.25, 0.9724], ["As", "2e", 0.0304, 0.25, 0.6282], ["As", "2e", 0.1089, 0.25, 0.9345], ["As", "2e", 0.2443, 0.25, 0.4202], ["As", "2e", 0.3477, 0.25, 0.7799], ["As", "2e", 0.4041, 0.25, 0.0851], ["As", "2e", 0.5599, 0.25, 0.3987], ["As", "2e", 0.809, 0.25, 0.8106]], "relaxed_in": "r²SCAN", "starting_structure": "a measured one from the Crystallography Open Database"}, "ground_state": {"method": "r²SCAN", "program": "dft", "energy_above_hull_meV_per_atom": 0, "magnetic_order": "none"}, "notes_on_the_results": {"notes": ["The free electrons' plasma energy is 2.12 eV (2.9 along b, 1.8 nearly perpendicular to the ab plane and 1.3 at 3° from a). The plasmon is given for light polarised in the direction in which the crystal conducts best. That polarisation's ε₁ first rises through zero at 0.90 eV, but with an ε₂ of 17 that is too damped to count as a plasmon. The lowest zero that is sharp, or has little loss, is the plasmon at 19.11 eV.", "For light polarised in the direction in which the crystal conducts best, the ε₂ of the transitions between bands is already over 1 at 0.3 eV, the lowest energy that is looked at, so no onset is given. A clear window, in which it stays under 1 just above the plasmon, is looked for only where the plasmon lies under 5 eV.", "At 633 nm, depending on the polarisation, the reflectance runs from 43 to 50%, a contrast of 6 points by the unrounded values.", "The absorption of a small sphere of it in water has no strong, clear peak between 0.5 and 5 eV, but rises to 49 μm² per μm³ by 5 eV. The sphere's plasmon needs ε₁ near −3.5 and a small ε₂.", "From 0.74 eV to 1.23 eV, ε₁ is negative for one polarisation and positive for another, and that is the widest of several such stretches. But to count as hyperbolic it has to be larger in size than ε₂ in both, and no such range is 0.05 eV wide. Within that stretch it comes nearest at 0.97 eV, where ε is −4.3 + 28i at 20° from a and 2.5 + 16i along b."]}, "run_times": {"this_property": ["r²SCAN single point with independent-particle optics (38 atoms, 96 k-points, 48-point k-mesh for the optics, 611 bands, k·p interpolation between the k-points): 6.2 min on 16 vCPUs (AMD EPYC)."]}}